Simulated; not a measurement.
{"formula": "LiSr3Be3(BO3)3F4", "space_group": "R3m", "property": "lattice thermal conductivity", "of": {"temperature_K": 300}, "method": {"name": "the phonons' Boltzmann equation with three-phonon, four-phonon and isotope scattering, and wave-like tunnelling between branches, on forces from r²SCAN", "program": "The DFT code, phono3py 4.13 and FourPhonon 1.3, with our own scripts for the force constants", "known_error": "In our test of r²SCAN near 300 K on 44 crystals that are bonded in three dimensions, it lay typically 13% above single crystals' measured values and 50% above polycrystals', and one in ten was off by a factor of 2."}, "notes": ["The crystal is taken as perfectly ordered, and any mixing of its elements on one kind of site, as in a solid solution, would usually lower the conductivity, and greatly if their masses differ widely.", "The conductivity is a mean over directions, for the perfect lattice as it is at 0 K, whether or not that survives to this temperature.", "The force constants were fitted to the forces in 62 randomly displaced supercells, with Born charges found by perturbation theory with r²SCAN.", "The strongest bonds set the cubic forces' share, which says little of a loosely held atom.", "The carriers' medians are weighted by the heat that each mode carries, and that of the free path needn't be the product of the other two. These medians follow whichever modes still carry the heat, so more scattering can raise them.", "Branches are counted from the lowest at each wavevector.", "The phonons' mesh has 375 wavevectors, and a listed mode's share of the heat is that of all its equivalent wavevectors together. The modes nearest Γ also stand for the longer waves that the mesh misses, so their shares, and those of the lowest frequencies, depend on the mesh. The four-phonon rates are sampled at random, so the lifetime and share of a mode that is scattered mostly that way can be far off.", "Tunnelling between branches is in the conductivity, and is left out of the shares of the heat and of the medians.", "An element's sites are numbered in the order in which the structure lists them.", "Wavevectors q are in the reciprocal axes of the conventional cell.", "The remaining notes are on the crystal's structure and ground state.", "The gap in r²SCAN is typically 20 to 30% too narrow, by our tests."], "structure": {"cell": {"a": 10.45, "c": 8.321}, "sites": [["Li", "3a", 0, 0, -0.0008], ["Sr", "9b", 0.1329, 0.8671, 0.7229], ["Be", "9b", 0.2427, 0.7573, 0.0248], ["B", "9b", 0.1569, 0.8431, 0.2509], ["O", "9b", 0.2315, 0.7685, 0.2139], ["O", "18c", 0.0066, 0.2449, 0.2705], ["F", "3a", 0, 0, 0.3261], ["F", "9b", 0.2449, 0.7551, 0.562]], "relaxed_in": "r²SCAN", "starting_structure": "a calculated one from the Materials Cloud three-dimensional crystals database, as copied in the data set Massive Atomic Diversity"}, "values": {"conductivity_W_per_m_K": 1.8, "conductivity_by_axis_W_per_m_K": {"a": 1.9, "b": 1.9, "c": 1.6}, "isotopically_pure_conductivity_W_per_m_K": 1.8, "conductivity_in_100_nm_grains_W_per_m_K": 1.6, "conductivity_by_axis_within_one_100_nm_grain_W_per_m_K": {"a": 1.7, "b": 1.7, "c": 1.4}, "frequency_below_which_heat_is_carried_in_100_nm_grains_cm-1": {"50%": 69, "90%": 361}, "percent_of_heat_by_the_lowest_three_branches_in_100_nm_grains": 56, "lattice_thermal_diffusivity_mm2_per_s": 0.75, "isochoric_heat_capacity_MJ_per_m3_K": 2.36, "heat_carriers": {"median_free_path_nm": 8.3, "median_speed_km_per_s": 2.7, "median_lifetime_ps": 2.9, "percent_of_heat_capacity_that_carries_half_the_heat": 1.1}, "frequency_below_which_heat_is_carried_cm-1": {"50%": 63, "90%": 336}, "percent_of_heat_by_frequency_cm-1": {"0 to 100": 71, "100 to 200": 13, "200 to 300": 4, "300 to 400": 5, "400 to 500": 2, "500 to 600": 2, "over 600": 3}, "percent_of_heat_by_branch": {"1": 22, "2": 29, "3": 10, "4": 10, "5": 2, "6": 3, "7 to 69": 24}, "modes_that_carry_the_most_heat": [{"branch": 2, "at": "q = (1/5, 0, 0)", "equivalent_wavevectors": 6, "frequency_cm-1": 22, "speed_km_per_s": 3.0, "lifetime_ps": 25, "percent_of_heat": 6.9}, {"branch": 3, "at": "q = (1/5, 0, 0)", "equivalent_wavevectors": 6, "frequency_cm-1": 47, "speed_km_per_s": 6.2, "lifetime_ps": 4.5, "percent_of_heat": 5.3}, {"branch": 1, "at": "q = (0, 1/5, 1/5)", "equivalent_wavevectors": 6, "frequency_cm-1": 34, "speed_km_per_s": 3.3, "lifetime_ps": 12, "percent_of_heat": 4.0}, {"branch": 1, "at": "q = (1/5, 0, 0)", "equivalent_wavevectors": 6, "frequency_cm-1": 21, "speed_km_per_s": 3.0, "lifetime_ps": 9.5, "percent_of_heat": 2.6}, {"branch": 2, "at": "q = (1/5, 1/5, 1/5)", "equivalent_wavevectors": 12, "frequency_cm-1": 48, "speed_km_per_s": 3.7, "lifetime_ps": 3.9, "percent_of_heat": 2.5}, {"branch": 2, "at": "q = (1/5, 0, 1/5)", "equivalent_wavevectors": 6, "frequency_cm-1": 33, "speed_km_per_s": 2.7, "lifetime_ps": 12, "percent_of_heat": 2.5}, {"branch": 2, "at": "q = (0, 0, 1/5)", "equivalent_wavevectors": 2, "frequency_cm-1": 25, "speed_km_per_s": 3.1, "lifetime_ps": 18, "percent_of_heat": 2.1}, {"branch": 1, "at": "q = (0, 0, 1/5)", "equivalent_wavevectors": 2, "frequency_cm-1": 25, "speed_km_per_s": 3.1, "lifetime_ps": 18, "percent_of_heat": 2.1}], "heat_capacity_weighted_anharmonic_linewidth_percent_of_frequency": 2.8, "cubic_forces_at_classical_thermal_displacements_percent_of_harmonic": 14, "four_phonon_percent_of_heat_carrying_phonons_scattering": 20, "tunnelling_percent_of_conductivity": 22}, "ground_state": {"method": "r²SCAN", "program": "dft", "energy_above_hull_meV_per_atom": 50, "magnetic_order": "none"}, "notes_on_the_results": {"notes": ["The conductivity would be 34% higher without four-phonon scattering, and 1% lower in the relaxation-time approximation.", "Our own correction for the longest sound waves, which phono3py's mesh samples poorly, gives 11% of the conductivity.", "The grains' walls are taken to scatter every phonon. The conductivity in grains includes 0.39 W/(m K) of tunnelling, which was calculated again with the walls' scattering added to the modes' widths. The values by axis within one grain include tunnelling.", "Tunnelling isn't calculated again for the mean values without four-phonon scattering and with one isotope of each element, but is held at 0.39 W/(m K).", "By the fitted force constants, the lowest optical mode at Γ is 52 cm⁻¹, with 52% of its kinetic energy on Sr and 44% on O (33% on O2 and 11% on O1); and the lowest mode of the waves that double the cell, at q = (1/2, 0, 1/2), is 52 cm⁻¹, moving the atoms mostly perpendicular to c, with 45% of its kinetic energy on Sr and 35% on O (26% on O2). A mode can be low because its atoms are heavy, so these shares needn't show which atom is held most loosely.", "A separate calculation of its harmonic spectrum, by frozen waves, found no imaginary mode at its own wavevectors."]}, "run_times": {"this_property": ["Drawing of randomly displaced supercells: 2 s on 4 vCPUs (AMD EPYC).", "r²SCAN single point, 52 runs: from 8 s (115 atoms, 2 k-points) to 23 s (115 atoms, 9 k-points) on 16 vCPUs, summing to 11 min.", "r²SCAN single point, 14 runs: from 19 s (69 atoms, 4 k-points) to 27 s (92 atoms, 2 k-points) on 4 vCPUs (AMD EPYC), summing to 5.3 min.", "r²SCAN DFPT permittivity and Born charges with their ground state (23 atoms, 54 k-points, further k-points of its own for the field's response): 14 s on 16 vCPUs (AMD EPYC).", "phono3py and FourPhonon, phonon Boltzmann transport with three-phonon scattering and randomly sampled four-phonon processes, after a fit of force constants to given forces (23 atoms, 375 three-phonon q-points): 3.5 min on 16 vCPUs (AMD EPYC).", "Together these used 4.4 vCPU-hours."]}}